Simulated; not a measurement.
{"formula": "YFe3", "space_group": "P6_3/mmc", "property": "magnetic moments under pressure", "method": {"name": "r²SCAN, from cells of slightly less and more volume with the shape and atoms relaxed, at 0 K", "program": "dft", "known_error": "In our tests of r²SCAN on three strongly magnetic metals, the net moment's fall with pressure was within 12% of the measured one in two of them, but three times too small in YFe₂, and in 29 crystals whose d ln m/d ln V was 1 or more, another meta-GGA found no magnetic order in half, and typically differed by a factor of two in the rest."}, "notes": ["The remaining notes are on the crystal's structure and ground state.", "r²SCAN puts the magnetic metals Cr, Fe and Co too low in energy beside many of their compounds, so one that has been made can seem unstable, most of all where that element is among its competing phases.", "r²SCAN can give a metal moments that are too large, or that the real one lacks, and can choose the wrong order."], "structure": {"cell": {"a": 5.187, "c": 16.257}, "sites": [["Y", "2c", "1/3", "2/3", 0.25], ["Y", "4f", "1/3", "2/3", 0.0368], ["Fe", "2a", 0, 0, 0], ["Fe", "2b", 0, 0, 0.25], ["Fe", "2d", "1/3", "2/3", 0.75], ["Fe", "12k", 0.1655, 0.331, 0.6298]], "relaxed_in": "r²SCAN", "starting_structure": "a calculated one from the Materials Project"}, "values": {"log_moment_slope_with_log_volume": 0.75, "hydrostatic_bulk_modulus_GPa": 106}, "ground_state": {"method": "r²SCAN", "program": "dft", "energy_above_hull_meV_per_atom": 28, "magnetic_order": "ferrimagnetic"}, "notes_on_the_results": {"notes": ["With 2% less and more volume (steps of 0.02 in ln V), and the shape and atoms relaxed, in the same magnetic order, the pressure changes by +2.21 and −2.04 GPa, which is a bulk modulus of 106 GPa. Each 1% of volume changes a by 0.36% and c by 0.28%.", "The integral of the spin density's size, which is 2.41 μB per atom, changes by −1.51% when squeezed and by +1.48% when stretched, so d ln m/d ln V is 0.75. The net moment changes by −0.064 and +0.064 μB per formula unit."]}, "run_times": {"this_property": ["r²SCAN relaxation in a fixed cell, 5 runs (24 atoms, 300 k-points, spin-polarised): from 34 s (1 step) to 78 s (4 steps) on 16 vCPUs (AMD EPYC), summing to 4.6 min."]}}